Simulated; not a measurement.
{"formula": "Pd2Cu5Au", "space_group": "I4/mmm", "property": "Bader charges", "method": {"name": "r²SCAN, with Bader's analysis of the density", "program": "our DFT code", "known_error": "In our tests on over 100 crystals, our DFT code's and VASP's mean charges of an element differed by 0.01 e in the median, and by about 0.3 e at most, in perchlorates, where our DFT code's match a calculation with all the electrons."}, "notes": ["Sites are numbered by element in the order of the structure's list, and are given only where an element's atoms differ by 0.05 e or more.", "A Bader charge is not an oxidation state: in a salt it's usually smaller, and in an alloy it also counts how the atoms share the space.", "Our own script averages the atoms' charges, and gives any maximum of the density on a bond between two like atoms of a non-metal or metalloid to those atoms.", "Electrons between the atoms, as in an electride, count as an atom's unless the density has a maximum there.", "The values leave out spin–orbit coupling."], "values": {"mean_charges_e": {"Pd": -0.3, "Cu": 0.2, "Au": -0.42}, "charges_of_unlike_sites_e": {"Cu1": 0.13, "Cu2": 0.22}, "mean_basin_volumes_Å3": {"Pd": 15.7, "Cu": 11.4, "Au": 17.2}}, "structure": {"cell": {"a": 5.454, "c": 7.103}, "sites": [["Pd", "4c", 0, 0.5, 0], ["Cu", "2a", 0, 0, 0], ["Cu", "8f", 0.25, 0.25, 0.25], ["Au", "2b", 0, 0, 0.5]], "relaxed_in": "r²SCAN", "starting_structure": "a calculated one from the Alexandria database"}, "ground_state": {"method": "r²SCAN", "program": "our DFT code", "energy_above_hull_meV_per_atom": 26, "magnetic_order": "none"}, "run_times": {"this_property": ["Our DFT code, r²SCAN single point with Bader charges (8 atoms, 10×10×10 k-mesh): 52 s on 4 vCPUs (Intel Xeon)."]}}